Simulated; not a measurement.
{"formula": "In7Te10", "space_group": "R32", "property": "effective masses", "method": {"name": "r²SCAN+rVV10 without spin–orbit coupling or phonons, as the bare bands' conductivity masses, averaged over each edge's carriers at 300 K", "program": "The DFT code and BoltzTraP2 26.3.1", "known_error": "In our tests against HSE06 with spin–orbit coupling, r²SCAN's mean masses were 8% off for the electrons of 12 semiconductors and 13% off for the holes of nine, which were mostly too light."}, "notes": ["A carrier's mass is the harmonic mean over directions.", "The distance to the next band is the least at one k-point, among the states within 0.1 eV of the edge.", "Spin–orbit coupling on its heavy atoms can change the masses markedly.", "Coordinates of k are in the reciprocal axes of the conventional cell.", "The remaining notes are on the crystal's structure and ground state.", "The gap in r²SCAN+rVV10 is typically 20 to 30% too narrow, by our tests.", "With spin–orbit coupling a gap in r²SCAN+rVV10 is usually too narrow, so it needn't be nearer the real one than the gap without."], "caution": "The crystal's structure or ground state is in some doubt; see the notes after the results.", "structure": {"cell": {"a": 14.998, "c": 19.016}, "sites": [["In", "6c", 0, 0, 0.073], ["In", "18f", -0.001, 0.5789, 0.2512], ["In", "18f", 0.0833, 0.8884, 0.2699], ["Te", "6c", 0, 0, 0.3362], ["Te", "9d", 0.402, 0, 0], ["Te", "9e", 0.8366, 0, 0.5], ["Te", "18f", 0.0297, 0.5642, 0.398], ["Te", "18f", 0.0444, 0.1933, 0.1299]], "relaxed_in": "r²SCAN+rVV10", "starting_structure": "a measured one from the Crystallography Open Database"}, "values": {"electron_mass_mₑ": 0.89, "electron_masses_by_direction_mₑ": {"in the ab plane": 1.3, "along c": 0.54}, "electron_density_of_states_mass_mₑ": 1.3, "effective_density_of_conduction_states_at_300_K_per_cm3": 3.5e+19, "conduction_bottom_at": "Γ", "distance_to_the_next_conduction_band_eV": 0.02, "hole_mass_mₑ": 2.7, "hole_masses_by_direction_mₑ": {"in the ab plane": 2.7, "along c": 2.8}, "hole_density_of_states_mass_mₑ": 5.5, "effective_density_of_valence_states_at_300_K_per_cm3": 3.2e+20, "valence_top_at": "near k = (0.33, 0, 0)", "distance_to_the_next_valence_band_eV": 0.1}, "ground_state": {"method": "r²SCAN+rVV10", "program": "dft", "energy_above_hull_meV_per_atom": 0, "magnetic_order": "none"}, "notes_on_the_results": {"notes": ["The remaining notes are on the crystal's structure and ground state.", "The ground state's band edges weren't searched for again with spin–orbit coupling, so its gap with that may be too wide."]}, "run_times": {"this_property": ["r²SCAN+rVV10 single point with band energies, 7 runs (34 atoms, 3×3×3 k-mesh): from 18 s (bands at 1 k-point) to 7.0 min (bands at 320 k-points) on 16 vCPUs (AMD EPYC), summing to 29 min.", "BoltzTraP2, band interpolation and Boltzmann transport (34 atoms, 9 bands, 566 irreducible k-points): 6 s on 4 vCPUs (AMD EPYC).", "Together these used 7.8 vCPU-hours."]}}